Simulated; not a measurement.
{"step": "MoO2Cl2* → MoO2Cl* + Cl*", "covered_by": "N(CH3)2*, 5 in the cell, or 4.0 a nm²", "face": "tetragonal MoSi₂(112)", "about": "Part of a network of reactions for the thermal atomic layer deposition of MoSi2 on itself. The slab was cut from the crystal at rev-vdW-DF2's lattice (a = 3.215, c = 7.867 Å), and is 8.3 Å thick, with its lowest 57% of atoms held and Si outermost. In rev-vdW-DF2 it had the lowest surface energy of 19 endings of 9 low-index faces that aren't polar, each in its smallest cell, at chemical potentials midway between those of the film's equilibria with its two neighbouring solids. In rev-vdW-DF2's tests of this slab with Cl, CO and an adatom, a finer k-mesh than the energies' moved an energy of adsorption by up to 0.02 eV (1.8%), a wider cell (where the site was the same) by 0.03 eV (2.3%), and more held layers by 0.09 eV (7.4%), where the percentages are of those energies' mean size. Its outer atoms shift off their symmetric places, in patterns that lie within 0.02 eV a cell of one another. The film is taken to be this form of the crystal, though it may grow in another, or be amorphous.", "method": "Plane-wave PAW DFT in our DFT code. rev-vdW-DF2 made the structures and vibrations, from starts that learned potentials proposed, and r²SCAN+rVV10, optB88-vdW and RPBE are single points on those structures. optB88-vdW is close kin to rev-vdW-DF2, so their agreement shows little. RPBE has no dispersion, so it binds large fragments too weakly, to the slab and to each other. A star marks what is adsorbed. Energies are electronic, with no zero-point energy unless they say so. PET-MAD ran with D3 dispersion. The slab is Mo24Si60, with its lowest 48 atoms held, in a cell of 1.24 nm² by 25 Å, with a dipole correction. Its k-mesh is 2×2 shifted for structures and 3×3 for energies, which are extrapolated from a Gaussian smearing of 0.2 eV. Each energy had a search for lower electronic states. rev-vdW-DF2's also tested for a magnet, and the other methods have spin only where it found one. In a bond or a structure the slab's atoms are marked (s) and the layer's (l), and z is from the slab's highest atom under the layer alone. Atoms count as bonded within 1.22 times the sum of their covalent radii plus 0.1 Å, and hollows of different stacking aren't told apart. Wavenumbers are with the slab held still, so by the reduced mass the stretch of a bond to one of its atoms is too low, by up to about half where that atom is much the lighter. The layer is held still too, so the stretch of a heavy atom's bond to one of its light atoms can be several times too low. The layer's copies are spectators, and whatever the equation names is added to them. Every structure has that same count, which stay whole on the slab but are arranged anew, and its energy is taken against the layer alone, as its own search arranged it, which needn't be the lowest way. What is added can squeeze the spectators into the rest of a small cell, which can cost more than on a wide face at this coverage. Only a metal atom that is added, bare or in a complex, may bond to spectators, and not if one of its ligands is their like. Any other bond to one counts as another species, and so as another step. Whether such a layer would form, or last at a process's temperature, isn't tested here. Each reactant and product is at its lowest found, in a cell of its own with the whole layer. But MoO2Cl2* was sought by landing the free molecule, so a lower form may lie behind a barrier. A path may pass through such a form, and the values still count from the given one.", "the_layer_alone_in_rev-vdW-DF2": {"copies_by_their_bonds": {"N to 1 Si": 5}}, "search": "The learned potential PET-MAD began 18 scans and 40 guesses with the bonds half made, tried tops in 112 further arrangements of the spectators, and refined the lowest. Another search began from a low pose of MoO2Cl2* that DFT had relaxed. DFT tried only the lowest few paths, and a lower one may exist. Moves between sites, of the spectators too, are taken to be faster than the step.", "known_errors": ["Against 15 barriers of small molecules on Ru, Rh, Ir and NiAl, derived from measurements (three are those of functionals that match molecular beams, one of them RPBE), the mean absolute error was 0.41 eV (46% of the mean size) in rev-vdW-DF2, 0.50 (55%) in r²SCAN+rVV10, 0.35 (39%) in optB88-vdW and 0.16 (18%) in RPBE. On average rev-vdW-DF2 put the 7 from the gas 0.56 eV (77%) too low, the 5 splittings on the surface 0.29 eV (31%) too low and the 3 recombinations 0.28 eV (22%) too high. In rev-vdW-DF2, 29 differences between them of over 0.2 eV (0.87 on average) were 58% off, and 86% had the right sign. So rev-vdW-DF2 missed our pass mark (0.2 eV and 25%, with differences under 50% off and 85% right in sign). RPBE met it. Trends between faces are barely tested. No measured case had a halogen, a precursor or a large ligand, or was on Mo or a silicide.", "In all 26 whole reactions that were checked against tabulated enthalpies (of metal halides, carbonyls and RuO₄), all four methods put the way from the gaseous precursor to the film too far uphill, by a mean 1.6 to 1.9 eV a molecule (47% to 57% of the mean size). Their spread doesn't show this error, and how it's shared among the steps is unknown.", "That check is of clean faces. Among spectators only two values were checked, water's binding among O on Ru and CO's barrier to burning among O on Rh (with 0.44 of a layer, against the measured 0.5), and the mean absolute error was 0.18 eV (20% of the mean size) in rev-vdW-DF2, 0.33 (37%) in r²SCAN+rVV10, 0.18 (21%) in optB88-vdW and 0.27 (30%) in RPBE. These are too few for a pass.", "A lower arrangement may exist. A fragment that is no step's reactant has seldom had such a start.", "Of 161 random states and tops on covered faces, a search twice as long from another seed found one lower by over 0.1 eV for 29 (18%), by 1.12 eV at most, and only a higher one for 25. It found one for 1 of the 2 that had none.", "In 14 random cases with no spin in the narrower cells, VASP's r²SCAN+rVV10 gave the saddles' heights over their two ends within 0.008 eV of this program's on average (1.0% of their mean size), and 0.04 eV at worst."], "outcome": "The top is a saddle that was converged on DFT's forces, with a negative curvature along its mode. DFT relaxations from its two sides gave the structures before and after it. Those could stop at 0.05 eV/Å, so either may be a shelf and no true minimum.", "top_above_the_reactants_eV": {"covered": {"rev-vdW-DF2": 0.19, "r²SCAN+rVV10": 0.25, "optB88-vdW": 0.15, "RPBE": 0.18, "range": "0.10 eV, 52% of their mean size (0.10 eV without RPBE)"}, "clean": {"rev-vdW-DF2": 0.19, "r²SCAN+rVV10": -0.02, "optB88-vdW": 0.22, "RPBE": 0.19}}, "top_above_the_free_molecule_eV": {"covered": {"rev-vdW-DF2": -2.46, "r²SCAN+rVV10": -3.01, "optB88-vdW": -2.67, "RPBE": 0.08, "range": "3.09 eV, 150% of their mean size (0.55 eV without RPBE)", "signs": "differ, but only by RPBE's"}, "clean": {"rev-vdW-DF2": -2.78, "r²SCAN+rVV10": -3.27, "optB88-vdW": -2.8, "RPBE": -1.2}}, "rise_of_the_top_from_the_clean_face_eV": {"rev-vdW-DF2": 0.31, "r²SCAN+rVV10": 0.26, "optB88-vdW": 0.14, "RPBE": 1.28, "range": "1.14 eV, 229% of their mean size (0.17 eV without RPBE)", "signs": "agree"}, "rates": {"about": "By transition-state theory, at kT/h over the highest in free energy of the top and the two sides, with no tunnelling, diffusion or count of equivalent paths. Where two fragments meet, a constant is per site, and is to be multiplied by both coverages. The adsorbate's atoms vibrate harmonically on a rigid slab, with imaginary modes and those under 50 cm⁻¹ raised to that, which understates the entropy of what is loosely bound. They leave out the layer's own vibrations and the entropy of its arrangements. The products apart have no energy here, so no rise to them is counted.", "°C": [200, 300, 400], "forward": {"rev-vdW-DF2_zero_point_change_to_the_top_eV": -0.01, "rev-vdW-DF2_prefactor_over_the_top_at_300_°C_per_s": "4.1e+12", "log10_rate_constant_per_s": {"rev-vdW-DF2": [10.7, 11.0, 11.3], "r²SCAN+rVV10": [10.0, 10.5, 10.8], "optB88-vdW": [11.1, 11.4, 11.6], "RPBE": [10.7, 11.1, 11.3], "range": [1.1, 0.9, 0.8], "range_without_RPBE": [1.1, 0.9, 0.8]}}, "from_the_gas": {"about": "Of an ideal gas that is trapped at every collision, and then either leaves or takes this step, on 15 sites a nm². It assumes a free way to where the path begins, which may be a ready hole in the layer, so the real chance may be orders of magnitude lower.", "collisions_per_site_and_s_at_10_Pa": [5700.0, 5200.0, 4800.0], "log10_chance_per_collision_if_the_way_in_is_free": {"rev-vdW-DF2": [0.0, 0.0, 0.0], "r²SCAN+rVV10": [0.0, 0.0, 0.0], "optB88-vdW": [0.0, 0.0, 0.0], "RPBE": [-8.1, -7.8, -7.5], "range": [8.1, 7.8, 7.5], "range_without_RPBE": [0.0, 0.0, 0.0]}}}, "in_rev-vdW-DF2": {"apart": {"MoO2Cl2*": "Mo to 2 Mo and 5 Si; Cl to 1 Si; O to 1 Mo and 1 Si; O to 2 Si", "Cl*": "Cl to 1 Si"}, "along_the_path": {"before": {"eV_against_the_top_on_the_structures_mesh": -0.16, "parting_Mo1–Cl2_Å": 2.63, "bonded": "Mo to 2 Mo and 5 Si; Cl to 1 Si; O to 1 Mo and 1 Si; O to 2 Si"}, "top": {"eV_against_the_top_on_the_structures_mesh": 0.0, "parting_Mo1–Cl2_Å": 3.44, "bonded": "Mo to 2 Mo and 5 Si; Cl to 1 Si; O to 1 Mo and 1 Si; O to 2 Si"}, "after": {"eV_against_the_top_on_the_structures_mesh": -0.01, "parting_Mo1–Cl2_Å": 3.67, "bonded": "Mo to 2 Mo and 5 Si; Cl to 1 Si; O to 1 Mo and 1 Si; O to 2 Si"}}, "at_the_top": {"bonds_to_the_slab_Å": {"Mo1–Si(s)": [2.5, 2.56, 2.6, 2.68, 2.94], "Mo1–Mo(s)": [3.02, 3.05], "Cl2–Si(s)": [2.15], "O4–Si(s)": [1.75], "O4–Mo(s)": [2.13], "O5–Si(s)": [1.74, 1.76]}, "own_bonds_Å": {"Mo1–Cl3": 2.37, "Mo1–O4": 2.06, "Mo1–O5": 2.24}, "bader_charge_e": -3.16, "bader_charges_e": {"Mo1": 0.98, "Cl2": -0.72, "Cl3": -0.56, "O4": -1.31, "O5": -1.55}, "work_function_eV": {"the_layer_alone": 3.76, "with_it": 4.38}, "wavenumbers_cm-1": "84 113 123 143 152 163 196 278 310 327 343 434 514 558 621", "to_the_nearest_spectators_Å": ["Cl3–H(l) 2.47", "Cl3–H(l) 2.61", "Cl2–H(l) 2.65"], "structure_Å": "Mo1 0.00 0.00 0.50; Cl2 -2.89 1.04 2.06; Cl3 0.36 0.26 2.83; O4 1.24 -1.64 0.38; O5 -1.20 -1.80 1.07; Si(s) -0.08 -0.13 -2.00; Mo(s) 2.33 -0.85 -1.26; Mo(s) -0.79 2.27 -1.32; Si(s) 1.63 1.59 -0.65; Si(s) -1.78 -1.69 -0.57; Si(s) 0.11 -2.93 0.75; Si(s) -2.44 0.75 -0.02; H(l) -0.60 2.50 2.44; H(l) 2.69 -0.56 1.96; H(l) -5.00 2.51 2.69"}}, "doubts": ["The barrier to getting through the layer from the gas has no estimate here, and may be what limits this step.", "Some of these results are doubtful; see the notes after them."], "notes_on_the_results": {"doubts": ["MoO2Cl2*, with the layer, moves an atom of the slab by about 1.34 Å, so it doesn't simply lie on the face as that was cut.", "On PET-MAD 9 of 56 starts of MoO2Cl2* broke up, so it may split where it reaches the slab, as most of those starts put it in a ready hole in the layer. Its state is only the lowest that stayed whole.", "In rev-vdW-DF2 1 of 5 starts of MoO2Cl2* on the clean face didn't stay as they were. The lowest of those became MoOCl2* + O*, 0.07 eV below the given state, which may be short-lived.", "On a rigid slab the saddle has no imaginary mode, so its lowest one is left out of the rates.", "The top, with the layer, moves an atom of the slab by about 1.42 Å, so it doesn't simply lie on the face as that was cut."]}, "run_times": ["a search for a fragment's layers with the learned potential PET-MAD (165 atoms): 3,953 s on 16 vCPUs (AMD EPYC).", "anneals by molecular dynamics, and relaxations with a learned potential, and not DFT (129 atoms): 100 s on one shared H100.", "relaxations with a learned potential, and not DFT (129 atoms): 2 s on one shared H100.", "rev-vdW-DF2 relaxation of a slab in our DFT code, 5 runs (129 atoms): 160 to 245 s each on 16 vCPUs (AMD EPYC).", "rev-vdW-DF2 single point on a slab in our DFT code, with a search for lower electronic states, 3 runs (129 to 134 atoms): 66 to 265 s each on 16 vCPUs (AMD EPYC, Intel Xeon).", "a search for a fragment's poses with the learned potential PET-MAD (89 atoms): 1,492 s on 16 vCPUs (AMD EPYC).", "a search for a step's saddles with the learned potential PET-MAD, 3 runs (89 to 134 atoms): 1,241 to 6,074 s each on 16 vCPUs (AMD EPYC, Intel Xeon).", "a search for a fragment's poses among spectators with the learned potential PET-MAD (134 atoms): 2,285 s on 16 vCPUs (Intel Xeon).", "rev-vdW-DF2 search for a saddle and its ends in our DFT code, with the learned potential PET-MAD choosing the steps, 2 runs (134 atoms): 551 to 3,858 s each on 16 vCPUs (Intel Xeon).", "r²SCAN+rVV10 single point on a slab in our DFT code, with a search for lower electronic states, 2 runs (129 to 134 atoms): 205 to 216 s each on 16 vCPUs (AMD EPYC).", "optB88-vdW single point on a slab in our DFT code, with a search for lower electronic states, 2 runs (129 to 134 atoms): 46 to 65 s each on 16 vCPUs (AMD EPYC).", "RPBE single point on a slab in our DFT code, with a search for lower electronic states, 2 runs (129 to 134 atoms): 35 to 55 s each on 16 vCPUs (AMD EPYC).", "rev-vdW-DF2 force constants of an adsorbate by finite differences in our DFT code (134 atoms): 418 s on 16 vCPUs (AMD EPYC)."]}